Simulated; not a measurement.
{"formula": "NaLiHg2F6", "space_group": "R-3", "property": "spin–orbit splittings at the band edges", "method": {"name": "r²SCAN with spin–orbit coupling", "program": "dft", "known_error": "In our tests on 11 semiconductors with no atom heavier than tellurium, r²SCAN's split-off energies were typically 5% under the measured ones (in Carrier and Wei, arXiv:cond-mat/0403409), while its gaps are usually too narrow, and its spin splittings have had only one test against measurement (Sakano et al., arXiv:1205.3005)."}, "notes": ["The bands, and so the gap, were made self-consistent with spin–orbit coupling, with no atom moved.", "The crystal has an inversion, which with time reversal keeps every level twofold, so no band's spins are split.", "The remaining notes are on the crystal's structure and ground state.", "The gap of a halide in r²SCAN is typically 25 to 35% too narrow, by our tests.", "With spin–orbit coupling a gap in r²SCAN is usually too narrow, so it needn't be nearer the real one than the gap without."], "values": {"r²SCAN_gap_without_the_coupling_eV": 2.61, "r²SCAN_gap_with_the_coupling_eV": 2.41, "valence_top_at": "Γ", "conduction_bottom_at": "Γ", "valence_spin_splitting_meV": 0, "valence_spin_splitting_coefficient_α_eV_Å": 0, "conduction_spin_splitting_meV": 0, "conduction_spin_splitting_coefficient_α_eV_Å": 0}, "structure": {"cell": {"a": 5.723, "c": 13.462}, "sites": [["Na", "3a", 0, 0, 0], ["Li", "3b", 0, 0, 0.5], ["Hg", "6c", 0, 0, 0.2681], ["F", "18f", 0.0318, 0.3021, 0.5845]], "relaxed_in": "r²SCAN", "starting_structure": "a calculated one from the Alexandria database"}, "ground_state": {"method": "r²SCAN", "program": "dft", "energy_above_hull_meV_per_atom": 35, "magnetic_order": "none"}, "notes_on_the_results": {"notes": ["Without the coupling, neither edge is a threefold level that lies clear of the other bands, so no split-off energy is given."]}, "run_times": {"this_property": ["r²SCAN+SOC single point with band energies (10 atoms, 4×4×4 k-mesh, with a search for the band edges over many further k-points): 3 s on 16 vCPUs (AMD EPYC)."]}}